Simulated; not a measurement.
{"formula": "C8H5F", "space_group": "P2_1", "property": "band gap", "method": {"name": "HSE06, without phonons or spin–orbit coupling, but for the values that name the coupling", "program": "dft", "known_error": "In our tests on crystals of molecules or rare-gas atoms, HSE06's gap was 2 to 4.6 eV narrower than our G₀W₀'s and 3.8 narrower than one measured band gap, though 0.3 above one edge of absorption."}, "notes": ["HSE06's band edges were sought on its k-mesh, at points where the ground state's bands lie at or near their edges, and where its own levels pointed to a narrower gap. So a place that symmetry doesn't fix is usually taken from those bands, and is only rough.", "Coordinates of k are in the reciprocal axes of the conventional cell."], "structure": {"cell": {"a": 3.766, "b": 5.793, "c": 13.428, "beta": 97.89}, "sites": [["C", "2a", 0.0417, 0, 0.1897], ["C", "2a", 0.0591, 0.0548, 0.2921], ["C", "2a", 0.0772, 0.7662, 0.6794], ["C", "2a", 0.1101, 0.6593, 0.8798], ["C", "2a", 0.2179, 0.8972, 0.3661], ["C", "2a", 0.2299, 0.9203, 0.752], ["C", "2a", 0.2484, 0.8685, 0.8536], ["C", "2a", 0.3547, 0.7622, 0.4284], ["H", "2a", 0.0617, 0.8086, 0.6004], ["H", "2a", 0.1464, 0.8387, 0.1651], ["H", "2a", 0.3358, 0.0825, 0.7287], ["H", "2a", 0.3664, 0.9856, 0.9117], ["H", "2a", 0.4743, 0.6393, 0.4822], ["F", "2a", 0.1235, 0.6082, 0.9785]], "relaxed_in": "r²SCAN+rVV10", "starting_structure": "a measured one from the Crystallography Open Database"}, "values": {"band_gap_eV": 4.42, "gap_type": "indirect", "valence_top_at": "near k = (0, 0.39, 0)", "conduction_bottom_at": "near k = (0.5, 0.32, 0)", "least_direct_gap_eV": 4.6, "least_direct_gap_at": "near k = (0, 0.22, 0)", "band_gap_with_spin_orbit_eV": 4.42}, "ground_state": {"method": "r²SCAN+rVV10", "program": "dft", "energy_above_hull_meV_per_atom": 353, "band_gap_eV": 3.65, "magnetic_order": "none"}, "notes_on_the_results": {"notes": ["Spin–orbit coupling doesn't change the gap in r²SCAN on this structure, and so is taken not to change HSE06's.", "The remaining notes are on the crystal's structure and ground state.", "Its volume ends 5% smaller than in the measured structure from which it began. The calculation leaves out thermal and zero-point expansion."]}, "run_times": {"this_property": ["HSE06 single point with band energies (28 atoms, 20 k-points, bands at 9 k-points): 35 s on 16 vCPUs (Intel Xeon).", "r²SCAN single point (28 atoms, 32 k-points): 17 s on 4 vCPUs (Intel Xeon).", "r²SCAN single point (28 atoms, 150 k-points): 18 s on 16 vCPUs (Intel Xeon).", "r²SCAN single point with band energies, 3 runs (28 atoms, 32 k-points): from 4 s (bands at 17 k-points) to 14 s (bands at 94 k-points) on 16 vCPUs, summing to 29 s.", "r²SCAN+SOC single point with band energies (28 atoms, 32 k-points, with a search for the band edges over many further k-points): 59 s on 16 vCPUs (Intel Xeon).", "Together these used 39 vCPU-minutes.", "Of these, the runs added for a study of the band edges with spin–orbit coupling (methods run: r²SCAN, r²SCAN+SOC) used 29 vCPU-minutes.", "A calculation may also rest on runs that weren't added for it."]}}